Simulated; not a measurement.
{"formula": "Rb3K2InI6", "space_group": "C2/m", "property": "Bader charges", "method": {"name": "r²SCAN+rVV10, with Bader's analysis of the density", "program": "our DFT code", "known_error": "In our tests on over 100 crystals, our DFT code's and VASP's mean charges of an element differed by 0.01 e in the median, and by about 0.3 e at most, in perchlorates, where our DFT code's match a calculation with all the electrons."}, "notes": ["Sites are numbered by element in the order of the structure's list, and are given only where an element's atoms differ by 0.05 e or more.", "A Bader charge is not an oxidation state: in a salt it's usually smaller, and in an alloy it also counts how the atoms share the space.", "Our own script averages the atoms' charges, and gives any maximum of the density on a bond between two like atoms of a non-metal or metalloid to those atoms.", "The values leave out spin–orbit coupling.", "The remaining notes are on the crystal's structure and ground state.", "The gap of a halide in r²SCAN+rVV10 is typically 25 to 35% too narrow, by our tests."], "structure": {"cell": {"a": 22.001, "b": 5.043, "c": 10.109, "beta": 103.22}, "sites": [["Rb", "2a", 0, 0, 0], ["Rb", "4i", 0.3341, 0, 0.6653], ["K", "4i", 0.3334, 0, 0.1662], ["In", "2c", 0, 0, 0.5], ["I", "4i", 0.1637, 0, 0.591], ["I", "4i", 0.1693, 0, 0.0777], ["I", "4i", 0.4969, 0, 0.2576]], "relaxed_in": "r²SCAN+rVV10", "starting_structure": "a calculated one from the Alexandria database"}, "values": {"mean_charges_e": {"Rb": 0.82, "K": 0.83, "In": 0.64, "I": -0.79}, "charges_of_unlike_sites_e": {"I1": -0.79, "I2": -0.83, "I3": -0.76}, "mean_basin_volumes_Å3": {"Rb": 30.4, "K": 23.1, "In": 33.9, "I": 61.7}}, "ground_state": {"method": "r²SCAN+rVV10", "program": "our DFT code", "energy_above_hull_meV_per_atom": 16, "magnetic_order": "none"}, "run_times": {"this_property": ["Our DFT code, r²SCAN+rVV10 single point with Bader charges (12 atoms, 80 k-points): 25 s on 16 vCPUs (Intel Xeon)."]}}